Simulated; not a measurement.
{"step": "CHNC* → CH* + CN*", "face": "Rh(111)", "about": "Part of a network of reactions for the thermal atomic layer deposition of Rh on itself. The slab was cut from the crystal at rev-vdW-DF2's lattice (a = 3.811 Å), and is 6.6 Å thick, with its lowest 50% of atoms held. In rev-vdW-DF2's tests of this slab with Cl, CO and an adatom, a finer k-mesh than the energies' moved an energy of adsorption by up to 0.01 eV (0.6%), a wider cell (where the site was the same) by 0.04 eV (2.1%), and more held layers by 0.06 eV (3.0%), where the percentages are of those energies' mean size. The clean slab has no moment in rev-vdW-DF2, but r²SCAN+rVV10 has a magnetic state that is 3 meV an atom lower, which isn't used.", "method": "Plane-wave PAW DFT in our DFT code. rev-vdW-DF2 made the structures and vibrations, from starts that learned potentials proposed, and r²SCAN+rVV10, optB88-vdW and RPBE are single points on those structures. optB88-vdW is close kin to rev-vdW-DF2, so their agreement shows little, and RPBE has no dispersion, so it binds large fragments too weakly. A star marks what is adsorbed. Each fragment is alone in its cell on a clean face, where a film that grows is crowded and rough. Energies are electronic, with no zero-point energy unless they say so. The slab is Rh64, with its lowest 32 atoms held, in a cell of 1.01 nm² by 22.5 Å, with a dipole correction. Its k-mesh is 2×2 shifted for structures and 3×3 shifted for energies, which are extrapolated from a Gaussian smearing of 0.2 eV. Each energy had a search for lower electronic states. rev-vdW-DF2's also tested for a magnet, and the other methods have spin only where it found one. Wavenumbers are with the slab held still, so by the reduced mass the stretch of a bond to one of its atoms is too low, by up to about half where that atom is much the lighter. Reactants and products are each at their lowest found, and apart, from runs that aren't among those timed here. Atoms count as bonded within 1.22 times the sum of their covalent radii plus 0.1 Å, and hollows of different stacking aren't told apart.", "search": "The learned potential PET-MAD began 18 scans and 40 guesses with the bonds half made, and refined the lowest, which it also tried at 24 other places. Another learned potential climbed from 32 copies of the lowest tops. DFT tried 3 of the lowest paths, and a lower one may exist. Moves between sites and conformers are taken to be faster than the step. One calculator jumped between all these structures, which is the likely cause of any warning on its trajectory's energy.", "known_errors": ["Against 15 barriers of small molecules on Ru, Rh, Ir and NiAl, derived from measurements (three are those of functionals that match molecular beams, one of them RPBE), the mean absolute error was 0.41 eV (46% of the mean size) in rev-vdW-DF2, 0.50 (55%) in r²SCAN+rVV10, 0.35 (39%) in optB88-vdW and 0.16 (18%) in RPBE. On average rev-vdW-DF2 put the 7 from the gas 0.56 eV (77%) too low, the 5 splittings on the surface 0.29 eV (31%) too low and the 3 recombinations 0.28 eV (22%) too high. In rev-vdW-DF2, 29 differences between them of over 0.2 eV (0.87 on average) were 58% off, and 86% had the right sign. So rev-vdW-DF2 missed our pass mark (0.2 eV and 25%, with differences under 50% off and 85% right in sign). RPBE met it. Trends between faces are barely tested. No measured case had a halogen, a precursor or a large ligand, or was on Mo or a silicide.", "A random 162 steps were searched again on PET-MAD alone, about three times as hard and from another seed. In rev-vdW-DF2 its top was over 0.1 eV lower (about 14% of a typical barrier) in 24, and that much higher in 11. Only 10 of the lower ones were converged saddles that lead to the products, and those were at most 0.5 eV lower.", "As a test of the program alone, VASP made r²SCAN+rVV10 single points on the same structures for 1099 steps of smaller fragments without spin. Its barriers differed from our DFT code's by a mean 0.004 eV (0.6% of their mean size), and by at most 0.03."], "outcome": "The top is a saddle that was converged on DFT's forces, with a negative curvature along its mode. DFT relaxations from its two sides gave the structures before and after it. Those could stop at 0.05 eV/Å, so either may be a shelf and no true minimum.", "top_above_the_reactants_eV": {"rev-vdW-DF2": 0.56, "r²SCAN+rVV10": 0.58, "optB88-vdW": 0.57, "RPBE": 0.58, "range": "0.02 eV, 3% of their mean size (0.02 eV without RPBE)"}, "reaction_energy_eV": {"rev-vdW-DF2": -0.68, "r²SCAN+rVV10": -0.83, "optB88-vdW": -0.71, "RPBE": -0.7, "range": "0.15 eV, 21% of their mean size (0.15 eV without RPBE)", "signs": "agree"}, "rates": {"about": "By transition-state theory, at kT/h over the highest in free energy of the top and the two sides, with no tunnelling, diffusion or count of equivalent paths. Where two fragments meet, a constant is per site, and is to be multiplied by both coverages. The adsorbate's atoms vibrate harmonically on a rigid slab, with imaginary modes and those under 50 cm⁻¹ raised to that, which understates the entropy of what is loosely bound.", "°C": [200, 300, 400], "forward": {"rev-vdW-DF2_zero_point_change_to_the_top_eV": -0.07, "rev-vdW-DF2_prefactor_over_the_top_at_300_°C_per_s": "9.9e+12", "log10_rate_constant_per_s": {"rev-vdW-DF2": [7.7, 8.7, 9.4], "r²SCAN+rVV10": [7.4, 8.5, 9.2], "optB88-vdW": [7.6, 8.6, 9.3], "RPBE": [7.5, 8.5, 9.3], "range": [0.3, 0.2, 0.2], "range_without_RPBE": [0.3, 0.2, 0.2]}}, "backward": {"rev-vdW-DF2_zero_point_change_to_the_top_eV": -0.01, "rev-vdW-DF2_prefactor_over_the_top_at_300_°C_per_s": "2.9e+12", "log10_rate_constant_per_s": {"rev-vdW-DF2": [-0.7, 1.6, 3.3], "r²SCAN+rVV10": [-2.5, 0.1, 2.0], "optB88-vdW": [-1.1, 1.2, 2.9], "RPBE": [-1.0, 1.3, 3.0], "range": [1.8, 1.5, 1.3], "range_without_RPBE": [1.8, 1.5, 1.3]}}}, "in_rev-vdW-DF2": {"apart": {"CHNC*": "C to 3 Rh; N to 1 Rh; C to 2 Rh", "CH*": "C to 3 Rh", "CN*": "C to 3 Rh; N to 2 Rh"}, "along_the_path": {"before": {"eV_against_the_top_on_the_structures_mesh": -0.57, "parting_N2–C3_Å": 1.37, "bonded": "C to 3 Rh; N to 1 Rh; C to 2 Rh"}, "top": {"eV_against_the_top_on_the_structures_mesh": 0.0, "parting_N2–C3_Å": 1.79, "bonded": "C to 3 Rh (×2); N to 1 Rh"}, "after": {"eV_against_the_top_on_the_structures_mesh": -1.24, "parting_N2–C3_Å": 4.8, "bonded": "C to 3 Rh (×2); N to 2 Rh"}}, "at_the_top": {"bonds_to_the_slab_Å": {"C1–Rh(s)": [2.0, 2.04, 2.13], "N2–Rh(s)": [2.21], "C3–Rh(s)": [1.96, 2.07, 2.2]}, "own_bonds_Å": {"C1–N2": 1.27, "N2–C3": 1.79, "C3–H4": 1.1}, "bader_charge_e": -0.65, "bader_charges_e": {"C1": 0.37, "N2": -0.94, "C3": -0.2, "H4": 0.12}, "work_function_eV": {"clean": 5.43, "with_it": 5.47}, "d_band_centre_of_the_bonded_atoms_when_clean_eV": -1.77, "largest_move_of_a_slab_atom_Å": 0.12, "wavenumbers_cm-1": "541i 211 231 343 381 403 448 536 668 990 1394 2988", "structure_Å": "C1 0.00 0.00 1.33; N2 -0.96 -0.29 2.11; C3 -2.59 0.01 1.41; H4 -3.14 -0.16 2.35; Rh(s) -1.38 -0.99 0.06; Rh(s) 1.37 -0.90 0.12; Rh(s) 0.02 1.53 0.04; Rh(s) -2.70 1.48 0.11; Rh(s) -4.07 -0.90 0.07"}}, "run_times": ["a search for a fragment's poses with the learned potential PET-MAD (68 atoms): 371 s on 16 vCPUs (AMD EPYC).", "a search for a step's saddles with the learned potential PET-MAD (68 atoms): 894 s on 16 vCPUs (AMD EPYC).", "rev-vdW-DF2 search for a saddle and its ends in our DFT code, with the learned potential PET-MAD choosing the steps, 2 runs (68 atoms): 448 to 808 s each on 16 vCPUs (AMD EPYC).", "rev-vdW-DF2 relaxation of a slab in our DFT code (64 atoms): 27 s on 16 vCPUs (AMD EPYC).", "rev-vdW-DF2 single point on a slab in our DFT code, with a search for lower electronic states, 3 runs (64 to 68 atoms): 21 to 308 s each on 16 vCPUs (AMD EPYC).", "r²SCAN+rVV10 single point on a slab in our DFT code, with a search for lower electronic states, 2 runs (64 to 68 atoms): 103 to 208 s each on 16 vCPUs (AMD EPYC).", "optB88-vdW single point on a slab in our DFT code, with a search for lower electronic states, 2 runs (64 to 68 atoms): 43 to 67 s each on 16 vCPUs (AMD EPYC).", "RPBE single point on a slab in our DFT code, with a search for lower electronic states, 2 runs (64 to 68 atoms): 26 to 34 s each on 16 vCPUs (AMD EPYC).", "searches for saddles and their ends with a learned potential, and not DFT (68 atoms): 4 s on one shared H100.", "rev-vdW-DF2 force constants of an adsorbate by finite differences in our DFT code (68 atoms): 610 s on 16 vCPUs (AMD EPYC)."]}